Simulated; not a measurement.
{"formula": "Li4Pd3Si", "space_group": "R32", "property": "plasma frequency and Fermi velocity", "method": {"name": "r²SCAN", "program": "The DFT code and BoltzTraP2 26.3.1", "known_error": "In our tests on 28 metals, its plasma frequencies missed the measured ones by 13% in the median and were mostly too high, most of all in the magnets Fe and FeSn, at 1.7 and 2.6 times the measured."}, "notes": ["BoltzTraP2 interpolated the bands from 670 irreducible k-points. The sums over the Fermi surface are at 300 K, without spin–orbit coupling. The plasma frequency is Drude's, unscreened. All electrons are taken to have one mean free path λ, which isn't calculated. Correlations that make electrons heavier are left out."], "values": {"plasma_frequency_eV": 3.27, "rms_fermi_velocity_1e5_m_per_s": 4.33, "resistivity_times_mean_free_path_1e-16_ohm_m2": 21.9, "lowest_plasma_frequency_eV": 3.05, "highest_plasma_frequency_eV": 3.38, "resistivity_times_mean_free_path_along_best_axis_1e-16_ohm_m2": 21.6, "resistivity_times_mean_free_path_along_worst_axis_1e-16_ohm_m2": 22.6}, "structure": {"cell": {"a": 6.937, "c": 16.646}, "sites": [["Li", "6c", 0, 0, 0.2262], ["Li", "18f", 0.0193, 0.259, 0.9193], ["Pd", "9d", 0.6049, 0, 0], ["Pd", "9e", 0.7477, 0, 0.5], ["Si", "6c", 0, 0, 0.3969]], "relaxed_in": "r²SCAN", "starting_structure": "a calculated one, made by putting other elements into a structure from the Materials Project or the Crystallography Open Database and relaxing it with the learned potential PET-OMat"}, "ground_state": {"method": "r²SCAN", "program": "dft", "energy_above_hull_meV_per_atom": 0, "magnetic_order": "none"}, "notes_on_the_results": {"notes": ["The plasma frequency is 3.38 eV in the ab plane and 3.05 along c, with a root mean square of 3.27. On their own k-mesh, these sums have 0.32 states per eV and atom at the Fermi level.", "The resistivity times λ is 21.6 × 10⁻¹⁶ Ω m² in the ab plane and 22.6 along c, with a harmonic mean of 21.9."]}, "run_times": {"this_property": ["r²SCAN single point with band energies, 7 runs (16 atoms, 6×6×6 k-mesh): from 11 s (bands at 44 k-points) to 74 s (bands at 320 k-points) on 16 vCPUs (Intel Xeon), summing to 6.0 min.", "BoltzTraP2, band interpolation and Boltzmann transport, 4 runs (16 atoms): from 3 s (4 bands, 44 irreducible k-points) to 4 s (5 bands, 670 irreducible k-points) on 4 vCPUs (AMD EPYC), summing to 13 s.", "Together these used 97 vCPU-minutes."]}}